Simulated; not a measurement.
{"formula": "Tl2PbBe2F8", "space_group": "R-3m", "property": "effective masses", "method": {"name": "r²SCAN+rVV10 without spin–orbit coupling or phonons, as the bare bands' conductivity masses, averaged over each edge's carriers at 300 K", "program": "The DFT code and BoltzTraP2 26.3.1"}, "notes": ["A carrier's mass is the harmonic mean over directions.", "The distance to the next band is the least at one k-point, among the states within 0.1 eV of the edge.", "Spin–orbit coupling on its heavy atoms can change the masses markedly.", "Coordinates of k are in the reciprocal axes of the conventional cell.", "The remaining notes are on the crystal's structure and ground state.", "Without spin–orbit coupling, the gap in r²SCAN+rVV10 of a halide of Tl or Pb is typically about 10% too narrow.", "With spin–orbit coupling a gap in r²SCAN+rVV10 is usually too narrow, so it needn't be nearer the real one than the gap without."], "caution": "Some of these results are doubtful; see the notes after them.", "values": {"electron_mass_mₑ": 1.1, "electron_masses_by_direction_mₑ": {"in the ab plane": 0.79, "along c": 6.6}, "electron_density_of_states_mass_mₑ": 4.2, "effective_density_of_conduction_states_at_300_K_per_cm3": 2.2e+20, "conduction_bottom_at": "near k = (0.32, 0.3, 0.09)", "distance_to_the_next_conduction_band_eV": 0.7, "hole_mass_mₑ": 4.5, "hole_masses_by_direction_mₑ": {"in the ab plane": 4.1, "along c": 5.4}, "hole_density_of_states_mass_mₑ": 14, "effective_density_of_valence_states_at_300_K_per_cm3": 1.3e+21, "valence_top_at": "near k = (0.04, 0.33, 0.73)", "distance_to_the_next_valence_band_eV": 0.17}, "structure": {"cell": {"a": 5.449, "c": 21.794}, "sites": [["Tl", "6c", 0, 0, 0.205], ["Pb", "3a", 0, 0, 0], ["Be", "6c", 0, 0, 0.3952], ["F", "6c", 0, 0, 0.3245], ["F", "18h", 0.1546, 0.8454, 0.5807]], "relaxed_in": "r²SCAN+rVV10", "starting_structure": "a calculated one, made by putting other elements into a structure from the Materials Project or the Crystallography Open Database and relaxing it with the learned potential PET-OMat"}, "ground_state": {"method": "r²SCAN+rVV10", "program": "dft", "energy_above_hull_meV_per_atom": 0, "magnetic_order": "none"}, "notes_on_the_results": {"notes": ["HSE06 puts the valence top near k = (0.17, 0.17, 0), so the holes' masses may differ from these."], "on_the_method": {"known_error": "We have no test on bands as narrow as its holes', whose masses depend strongly on the functional, and whose real carriers often hop as small polarons."}}, "run_times": {"this_property": ["r²SCAN+rVV10 single point with band energies, 2 runs (13 atoms, 108 k-points): 10 s (bands at 2 k-points) and 16 s (bands at 40 k-points) on 4 vCPUs (Intel Xeon).", "r²SCAN+rVV10 single point with band energies, 4 runs (13 atoms, 108 k-points): from 6 s (bands at 264 k-points) to 17 s (bands at 320 k-points) on 16 vCPUs, summing to 44 s.", "BoltzTraP2, band interpolation and Boltzmann transport (13 atoms, 3 bands, 525 irreducible k-points): 6 s on 4 vCPUs (AMD EPYC).", "Together these used 14 vCPU-minutes."]}}